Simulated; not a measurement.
{"series": "surface segregation, as the strain changes (dopant: Si; its sublattice: cation sites; crystal: GaAs; face: (110); cover: none)", "what_changes": "the strain", "about": "These values are gathered from the members' own records, and the series may have further members that aren't given here. A pair of members is compared in the methods that have both. The methods disagree on it if two put it in opposite orders, each by more than any stated margin, and it's otherwise too close to tell if one is within that margin. Signs are counted likewise. A percentage is null where the mean size is within the margin. Agreement between methods doesn't show that they're right.", "quantities": [{"quantity": "the segregation energy from a deep layer to the lowest site in the outermost layer of the atoms that it replaces, with any cover left in place, in eV", "methods_and_checks": ["Plane-wave PAW DFT on slabs in the DFT code, with no zero-point terms. The structures were relaxed with r²SCAN+rVV10, and any other method is a single point on those. This sort of step missed our check against measurements. Against 6 measured segregation enthalpies on Si(001) and Ge(001), r²SCAN+rVV10 was off by 0.29 eV on average (53% of their mean size), and too low in 4. On the same structures the error was 0.30 eV (53%) in HSE06-D3(BJ), 0.26 eV (47%) in rev-vdW-DF2, 0.28 eV (51%) in RPBE. Of 9 differences over 0.3 eV between those cases, r²SCAN+rVV10 had the right sign in 8, and was off by 0.39 eV (72%) on average. The references are all one laboratory's, from growth that may not have reached equilibrium, and no compound was checked. RPBE has no dispersion term, so can put a state that dispersion binds, as it does a large adsorbed molecule, far too high. The methods' agreement is therefore also counted without it. "], "members": [{"member": "strained by −3.0% in its plane", "r²SCAN+rVV10": -0.75, "HSE06-D3(BJ)": -0.9, "rev-vdW-DF2": -0.36, "RPBE": -0.26}, {"member": "none", "note": "Its own record lists a doubt. On a finer k-mesh, r²SCAN+rVV10 gives -0.72 eV. The program warned of one of its states in HSE06-D3(BJ).", "r²SCAN+rVV10": -0.81, "HSE06-D3(BJ)": -0.88, "rev-vdW-DF2": -0.59, "RPBE": -0.63}, {"member": "strained by +3.0% in its plane", "note": "Its own record lists a doubt. On a finer k-mesh, r²SCAN+rVV10 gives -0.53 eV. The program warned of one of its states in HSE06-D3(BJ).", "r²SCAN+rVV10": -0.75, "HSE06-D3(BJ)": -0.84, "rev-vdW-DF2": -0.5, "RPBE": -0.6}], "agreement": {"margin": 0.03, "all methods but RPBE": {"on_each_member's_sign": {"agree": 3, "disagree": 0}, "on_each_pair's_order": {"agree": 1, "disagree": 1, "too_close_to_tell": 1}}, "all methods": {"on_each_member's_sign": {"agree": 3, "disagree": 0}, "on_each_pair's_order": {"agree": 0, "disagree": 1, "too_close_to_tell": 2}}, "HSE06-D3(BJ) against r²SCAN+rVV10": {"on_each_member's_sign": {"agree": 3, "disagree": 0}, "on_each_pair's_order": {"agree": 1, "disagree": 0, "too_close_to_tell": 2}, "mean_difference": -0.103, "mean_absolute_difference_as_percent_of_the_mean_size": 13.4, "mean_absolute_difference_in_changes_between_members_as_percent_of_their_mean_size": 133.3}, "rev-vdW-DF2 against r²SCAN+rVV10": {"on_each_member's_sign": {"agree": 3, "disagree": 0}, "on_each_pair's_order": {"agree": 2, "disagree": 0, "too_close_to_tell": 1}, "mean_difference": 0.287, "mean_absolute_difference_as_percent_of_the_mean_size": 37.2, "mean_absolute_difference_in_changes_between_members_as_percent_of_their_mean_size": 283.3}, "RPBE against r²SCAN+rVV10": {"on_each_member's_sign": {"agree": 3, "disagree": 0}, "on_each_pair's_order": {"agree": 1, "disagree": 0, "too_close_to_tell": 2}, "mean_difference": 0.273, "mean_absolute_difference_as_percent_of_the_mean_size": 35.5, "mean_absolute_difference_in_changes_between_members_as_percent_of_their_mean_size": 566.7}}}, {"quantity": "the segregation energy from a deep layer to the lowest site in the second outermost layer of the atoms that it replaces, with any cover left in place, in eV", "methods_and_checks": ["Plane-wave PAW DFT on slabs in the DFT code, with no zero-point terms. The structures were relaxed with r²SCAN+rVV10, and any other method is a single point on those. This sort of step missed our check against measurements. Against 6 measured segregation enthalpies on Si(001) and Ge(001), r²SCAN+rVV10 was off by 0.29 eV on average (53% of their mean size), and too low in 4. On the same structures the error was 0.30 eV (53%) in HSE06-D3(BJ), 0.26 eV (47%) in rev-vdW-DF2, 0.28 eV (51%) in RPBE. Of 9 differences over 0.3 eV between those cases, r²SCAN+rVV10 had the right sign in 8, and was off by 0.39 eV (72%) on average. The references are all one laboratory's, from growth that may not have reached equilibrium, and no compound was checked. RPBE has no dispersion term, so can put a state that dispersion binds, as it does a large adsorbed molecule, far too high. The methods' agreement is therefore also counted without it. "], "members": [{"member": "strained by −3.0% in its plane", "note": "The program warned of one of its states in HSE06-D3(BJ).", "r²SCAN+rVV10": -0.39, "HSE06-D3(BJ)": -0.53, "rev-vdW-DF2": -0.14, "RPBE": -0.02}, {"member": "none", "note": "Its own record lists a doubt. On a finer k-mesh, r²SCAN+rVV10 gives -0.39 eV. The program warned of one of its states in HSE06-D3(BJ).", "r²SCAN+rVV10": -0.47, "HSE06-D3(BJ)": -0.51, "rev-vdW-DF2": -0.38, "RPBE": -0.39}, {"member": "strained by +3.0% in its plane", "note": "Its own record lists a doubt. On a finer k-mesh, r²SCAN+rVV10 gives -0.26 eV. The program warned of one of its states in HSE06-D3(BJ).", "r²SCAN+rVV10": -0.42, "HSE06-D3(BJ)": -0.48, "rev-vdW-DF2": -0.32, "RPBE": -0.37}], "agreement": {"margin": 0.03, "all methods but RPBE": {"on_each_member's_sign": {"agree": 3, "disagree": 0}, "on_each_pair's_order": {"agree": 0, "disagree": 1, "too_close_to_tell": 2}}, "all methods": {"on_each_member's_sign": {"agree": 2, "disagree": 0, "too_close_to_tell": 1}, "on_each_pair's_order": {"agree": 0, "disagree": 1, "too_close_to_tell": 2}}, "HSE06-D3(BJ) against r²SCAN+rVV10": {"on_each_member's_sign": {"agree": 3, "disagree": 0}, "on_each_pair's_order": {"agree": 0, "disagree": 0, "too_close_to_tell": 3}, "mean_difference": -0.08, "mean_absolute_difference_as_percent_of_the_mean_size": 18.8, "mean_absolute_difference_in_changes_between_members_as_percent_of_their_mean_size": 125.0}, "rev-vdW-DF2 against r²SCAN+rVV10": {"on_each_member's_sign": {"agree": 3, "disagree": 0}, "on_each_pair's_order": {"agree": 2, "disagree": 0, "too_close_to_tell": 1}, "mean_difference": 0.147, "mean_absolute_difference_as_percent_of_the_mean_size": 34.4, "mean_absolute_difference_in_changes_between_members_as_percent_of_their_mean_size": 200.0}, "RPBE against r²SCAN+rVV10": {"on_each_member's_sign": {"agree": 2, "disagree": 0, "too_close_to_tell": 1}, "on_each_pair's_order": {"agree": 1, "disagree": 0, "too_close_to_tell": 2}, "mean_difference": 0.167, "mean_absolute_difference_as_percent_of_the_mean_size": 39.1, "mean_absolute_difference_in_changes_between_members_as_percent_of_their_mean_size": 400.0}}}]}